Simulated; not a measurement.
{"formula": "Ba3Fe2WO9", "space_group": "P6_3mc", "property": "lattice thermal conductivity", "of": {"temperature_K": 300}, "method": {"name": "the phonons' Boltzmann equation with three-phonon, four-phonon and isotope scattering but none by spins, and wave-like tunnelling between branches, on forces from r²SCAN+U", "program": "The DFT code, phono3py 4.13 and FourPhonon 1.3, with our own scripts for the force constants", "known_error": "In our test of r²SCAN near 300 K on 44 crystals that are bonded in three dimensions, it lay typically 13% above single crystals' measured values and 50% above polycrystals', and one in ten was off by a factor of 2. None of those was a metal or a magnet, or held hydrogen."}, "notes": ["The crystal is taken as perfectly ordered, and any mixing of its elements on one kind of site, as in a solid solution, would usually lower the conductivity, and greatly if their masses differ widely.", "The conductivity is a mean over directions, for the perfect lattice as it is at 0 K, whether or not that survives to this temperature.", "The force constants were fitted to the forces in 48 randomly displaced supercells, with Born charges found by perturbation theory with PBEsol+U, on the crystal as relaxed in that, with a U of 3.5 eV on Fe and 6.2 eV on W.", "The forces are those of the antiferromagnetic state that was calculated, at 0 K. Heat that the spins carry is left out, and so is their scattering of phonons. That scattering would lower the lattice's part, above all where the spins are disordered. In our test at 300 K, MnF₂, MnO and MnTe, and NiO and Fe₂O₃ with a U, came out at 0.7 to 1.4 times their measured conductivities, but Cr₂O₃ at 3.4 times.", "The strongest bonds set the cubic forces' share, which says little of a loosely held atom.", "The carriers' medians are weighted by the heat that each mode carries, and that of the free path needn't be the product of the other two. These medians follow whichever modes still carry the heat, so more scattering can raise them.", "Branches are counted from the lowest at each wavevector.", "The phonons' mesh has 147 wavevectors, and a listed mode's share of the heat is that of all its equivalent wavevectors together. The modes nearest Γ also stand for the longer waves that the mesh misses, so their shares, and those of the lowest frequencies, depend on the mesh.", "Tunnelling between branches is in the conductivity, and is left out of the shares of the heat and of the medians.", "An element's sites are numbered in the order in which the structure lists them.", "The heat capacity and the diffusivity too are the vibrations' alone.", "Wavevectors q are in the reciprocal axes of the conventional cell.", "The values leave out spin–orbit coupling.", "The remaining notes are on the crystal's structure and ground state.", "In our tests on oxides, the gap in r²SCAN with a U missed measured ones by 0.5 eV on average, and was about as often too wide as too narrow.", "r²SCAN+U can choose the wrong magnetic order, or give one to a crystal that really has none."], "structure": {"cell": {"a": 5.778, "c": 14.167}, "sites": [["Ba", "2a", 0, 0, 0], ["Ba", "2b", "1/3", "2/3", 0.147], ["Ba", "2b", "1/3", "2/3", 0.8361], ["Fe", "2a", 0, 0, 0.2389], ["Fe", "2b", "1/3", "2/3", 0.6036], ["W", "2b", "1/3", "2/3", 0.4048], ["O", "6c", 0.1652, 0.8348, 0.6677], ["O", "6c", 0.1724, 0.8276, 0.3333], ["O", "6c", 0.484, 0.516, 0.4922]], "relaxed_in": "r²SCAN+U (U = 2.5 eV on Fe and 3 eV on W)", "starting_structure": "a calculated one from the Materials Project"}, "values": {"conductivity_W_per_m_K": 2.7, "conductivity_by_axis_W_per_m_K": {"a": 2.8, "b": 2.8, "c": 2.7}, "isotopically_pure_conductivity_W_per_m_K": 2.8, "conductivity_in_100_nm_grains_W_per_m_K": 2.2, "conductivity_by_axis_within_one_100_nm_grain_W_per_m_K": {"a": 2.2, "b": 2.2, "c": 2.1}, "frequency_below_which_heat_is_carried_in_100_nm_grains_cm-1": {"50%": 62, "90%": 195}, "percent_of_heat_by_the_lowest_three_branches_in_100_nm_grains": 49, "lattice_thermal_diffusivity_mm2_per_s": 1.1, "isochoric_heat_capacity_MJ_per_m3_K": 2.47, "heat_carriers": {"median_free_path_nm": 23, "median_speed_km_per_s": 2.5, "median_lifetime_ps": 7.4, "percent_of_heat_capacity_that_carries_half_the_heat": 0.55}, "frequency_below_which_heat_is_carried_cm-1": {"50%": 52, "90%": 177}, "percent_of_heat_by_frequency_cm-1": {"0 to 25": 8, "25 to 50": 30, "50 to 75": 36, "75 to 100": 6, "100 to 125": 3, "125 to 150": 3, "150 to 175": 3, "175 to 200": 3, "200 to 225": 2, "225 to 250": 1, "over 250": 4}, "percent_of_heat_by_branch": {"1": 18, "2": 23, "3": 13, "4": 5, "5": 15, "6": 1, "7 to 90": 25}, "modes_that_carry_the_most_heat": [{"branch": 3, "at": "q = (1/7, 0, 0)", "equivalent_wavevectors": 6, "frequency_cm-1": 51, "speed_km_per_s": 4.9, "lifetime_ps": 11, "percent_of_heat": 9.3}, {"branch": 2, "at": "q = (1/7, 0, 1/3)", "equivalent_wavevectors": 12, "frequency_cm-1": 40, "speed_km_per_s": 3.0, "lifetime_ps": 17, "percent_of_heat": 8.7}, {"branch": 5, "at": "q = (1/7, 0, 1/3)", "equivalent_wavevectors": 12, "frequency_cm-1": 63, "speed_km_per_s": 4.3, "lifetime_ps": 7.5, "percent_of_heat": 8.1}, {"branch": 5, "at": "q = (0, 0, 1/3)", "equivalent_wavevectors": 2, "frequency_cm-1": 47, "speed_km_per_s": 5.7, "lifetime_ps": 17, "percent_of_heat": 5.9}, {"branch": 1, "at": "q = (1/7, 0, 1/3)", "equivalent_wavevectors": 12, "frequency_cm-1": 35, "speed_km_per_s": 2.6, "lifetime_ps": 13, "percent_of_heat": 5.2}, {"branch": 2, "at": "q = (1/7, 0, 0)", "equivalent_wavevectors": 6, "frequency_cm-1": 28, "speed_km_per_s": 2.8, "lifetime_ps": 18, "percent_of_heat": 5.1}, {"branch": 1, "at": "q = (1/7, 0, 0)", "equivalent_wavevectors": 6, "frequency_cm-1": 25, "speed_km_per_s": 2.5, "lifetime_ps": 20, "percent_of_heat": 4.5}, {"branch": 4, "at": "q = (1/7, 0, 1/3)", "equivalent_wavevectors": 12, "frequency_cm-1": 55, "speed_km_per_s": 2.5, "lifetime_ps": 8.8, "percent_of_heat": 2.3}], "heat_capacity_weighted_anharmonic_linewidth_percent_of_frequency": 2.8, "cubic_forces_at_classical_thermal_displacements_percent_of_harmonic": 16, "four_phonon_percent_of_heat_carrying_phonons_scattering": 7, "tunnelling_percent_of_conductivity": 19}, "ground_state": {"method": "r²SCAN+U", "program": "dft", "energy_above_hull_meV_per_atom": 0, "magnetic_order": "antiferromagnetic"}, "notes_on_the_results": {"notes": ["The conductivity would be 7% higher without four-phonon scattering, and unchanged in the relaxation-time approximation.", "Our own correction for the longest sound waves, which phono3py's mesh samples poorly, gives 16% of the conductivity.", "The grains' walls are taken to scatter every phonon. The conductivity in grains includes 0.52 W/(m K) of tunnelling, which was calculated again with the walls' scattering added to the modes' widths. The values by axis within one grain include tunnelling.", "Tunnelling isn't calculated again for the mean values without four-phonon scattering and with one isotope of each element, but is held at 0.51 W/(m K).", "By the fitted force constants, the lowest optical mode at Γ is 52 cm⁻¹, moving the atoms mostly perpendicular to c, with 47% of its kinetic energy on Ba (28% on Ba3 and 19% on Ba1), 37% on W and 15% on O; and the lowest mode of the waves that double the cell, at A, is 30 cm⁻¹, moving the atoms mostly perpendicular to c, with 50% of its kinetic energy on Ba (17% on Ba3 and 17% on Ba2), 22% on W, 15% on O and 13% on Fe. Under 40 cm⁻¹ the fit can be off by tens of cm⁻¹, and can hide a weak instability. A mode can be low because its atoms are heavy, so these shares needn't show which atom is held most loosely.", "A separate calculation of its harmonic spectrum, by frozen waves, found no imaginary mode at its own wavevectors."]}, "run_times": {"this_property": ["Drawing of randomly displaced supercells: 3 s on 4 vCPUs (AMD EPYC).", "r²SCAN+U single point, 52 runs (spin-polarised): from 19 s (90 atoms, 3 k-points) to 94 s (150 atoms, 6 k-points) on 16 vCPUs (AMD EPYC), summing to 38 min.", "PBEsol+U single point, 2 runs (30 atoms, spin-polarised): 27 s (32 k-points) and 50 s (147 k-points) on 4 vCPUs.", "PBEsol+U relaxation (30 atoms, 32 k-points, spin-polarised, 8 steps): 68 s on 4 vCPUs (Intel Xeon 6975P-C).", "PBEsol+U single point with band energies (30 atoms, 147 k-points, bands at 51 k-points, spin-polarised): 5 s on one H100 GPU.", "PBEsol+U single point with band energies (30 atoms, 147 k-points, bands at 4 k-points, spin-polarised): 1.9 min on 4 vCPUs (Intel Xeon Platinum 8375C).", "PBEsol+U DFPT permittivity and Born charges with their ground state (30 atoms, 50 k-points, further k-points of its own for the field's response, spin-polarised): 1.9 min on 16 vCPUs (AMD EPYC).", "phono3py and FourPhonon, phonon Boltzmann transport with three-phonon scattering and randomly sampled four-phonon processes, after a fit of force constants to given forces (30 atoms, 147 three-phonon q-points): 4.2 min on 16 vCPUs (AMD EPYC).", "Together these used 12 vCPU-hours and 5 s of an H100."]}}